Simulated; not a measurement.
{"formula": "Ta3W2Mo", "space_group": "P4/mmm", "property": "optical response and colour of a metal", "method": {"name": "r²SCAN", "program": "dft", "known_error": "In our tests on 21 metals, its reflectance near 633 nm missed the measured one by 4 percentage points in the median, but by 19 to 28 in copper, TiN and AuAl₂, and in an earlier test by 38 in VN."}, "notes": ["The spectrum is that of independent particles, without local fields or spin–orbit coupling. The free electrons' damping isn't calculated, but taken as 0.1 eV. The transitions between bands are smeared by 0.1 eV, and their lifetimes, which would smooth peaks and dips, are left out.", "A reflectance is a flat surface's at normal incidence, and the colour is that of its mirror reflection in daylight. They and ε are means over polarisations. The film is free-standing and has that mean ε, and the sunlight is AM1.5G. The sphere is far smaller than the wavelength, and a value for a range is a mean over photon energy.", "The lowest plasmon is taken as the first energy at which ε₁ rises through zero with an ε₂ under 2, or under 5 if that zero is sharp. The strongest peak of energy loss can lie far higher. Over 8 eV ε₁ often grazes zero, so the plasmon can be many eV wide, and another zero could have counted. Its energy hasn't been tested against measurement."], "values": {"unscreened_plasma_energy_of_free_electrons_eV": 7.61, "least_unscreened_plasma_energy_over_polarisations_eV": 7.12, "polarisation_of_plasmon_and_onset": "none, as they are those of the mean ε", "lowest_plasmon_eV": 15.11, "interband_onset_eV": null, "reflectance_percent": {"450 nm": 49, "550 nm": 48, "633 nm": 54, "650 nm": 56}, "permittivity_at_633_nm": {"ε1": -3.2, "ε2": 15}, "interband_ε2": {"0.5 eV": 32, "0.75 eV": 26, "1 eV": 24, "1.25 eV": 24, "1.5 eV": 25, "2 eV": 14, "3 eV": 18, "5 eV": 21}, "plasmonic_quality_−ε1/ε2_at_633_nm": 0.21, "colour_CIELAB": {"L*": 75, "a*": 4, "b*": 0, "C*": 4}, "sunlight_absorbed_by_an_opaque_piece_percent": 35, "daylight_through_a_10_nm_film_percent": 28, "width_of_hyperbolic_range_eV": 0.0, "absorption_of_a_small_sphere_in_water_um2_per_um3": {"400 to 700 nm": 14, "700 to 1350 nm": 4.3}, "mean_interband_ε2_from_800_to_2500_nm": 25}, "structure": {"cell": {"a": 3.223, "c": 9.67}, "sites": [["Ta", "1a", 0, 0, 0], ["Ta", "2g", 0, 0, 0.3344], ["W", "2h", 0.5, 0.5, 0.1667], ["Mo", "1d", 0.5, 0.5, 0.5]], "relaxed_in": "r²SCAN", "starting_structure": "a calculated one from the Alexandria database"}, "ground_state": {"method": "r²SCAN", "program": "dft", "energy_above_hull_meV_per_atom": 9, "magnetic_order": "none"}, "notes_on_the_results": {"notes": ["The free electrons' plasma energy is 7.61 eV (7.8 across c and 7.1 along c). The mean ε₁ first rises through zero at 2.15 eV, but with an ε₂ of 15 that is too damped to count as a plasmon. The lowest zero that is sharp, or has little loss, is the plasmon at 15.11 eV.", "Up to 8 eV, the mean ε₂ of the transitions between bands has a local peak of 21 at 5.0 eV. It is already over 1 at 0.3 eV, the lowest energy that is looked at, so no onset is given. A clear window, in which it stays under 1 just above the plasmon, is looked for only where the plasmon lies under 5 eV.", "The absorption of a small sphere of it in water has no strong, clear peak between 0.5 and 5 eV. The sphere's plasmon needs ε₁ near −3.5 and a small ε₂.", "From 4.90 eV to 5.03 eV, ε₁ is negative for one polarisation and positive for another. But to count as hyperbolic it has to be larger in size than ε₂ in both, and no such range is 0.05 eV wide. Within that stretch it comes nearest at 4.96 eV, where ε is 1.0 + 20i across c and −1.1 + 21i along c."]}, "run_times": {"this_property": ["r²SCAN single point with independent-particle optics (6 atoms, 588 k-points, 147-point k-mesh for the optics, 103 bands, k·p interpolation between the k-points): 54 s on 4 vCPUs (AMD EPYC)."]}}